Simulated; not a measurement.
{"formula": "Ba3Fe2Ge4O14", "space_group": "C2", "property": "band gap and magnetic moments under pressure", "method": {"name": "r²SCAN+U (U = 2.5 eV on Fe), from cells of slightly less and more volume with the shape and atoms relaxed, at 0 K", "program": "dft", "known_error": "In our tests of r²SCAN on nine mostly stiff crystals without moments, the gap's dE/d ln V was on average 1.0 eV from the measured one and its dE/dP 7 meV per GPa, though a soft crystal's error per GPa can be many times that, and those tests say nothing of a magnet's slopes."}, "notes": ["The remaining notes are on the crystal's structure and ground state.", "In our tests on oxides, the gap in r²SCAN with a U missed measured ones by 0.5 eV on average, and was about as often too wide as too narrow.", "r²SCAN+U can choose the wrong magnetic order, or give one to a crystal that really has none."], "caution": "Some of these results are doubtful; see the notes after them.", "structure": {"cell": {"a": 14.935, "b": 8.477, "c": 5.266, "beta": 90.91}, "sites": [["Ba", "2a", 0, 0, 0], ["Ba", "4c", 0.2066, 0.6417, 0.9925], ["Fe", "2a", 0, 0.4354, 0], ["Fe", "2b", 0, 0.6655, 0.5], ["Ge", "4c", 0.1238, 0.3109, 0.4878], ["Ge", "4c", 0.168, 0.9341, 0.5091], ["O", "4c", 0.055, 0.259, 0.2347], ["O", "4c", 0.0588, 0.5869, 0.2225], ["O", "4c", 0.0866, 0.8173, 0.6517], ["O", "4c", 0.1047, 0.438, 0.737], ["O", "4c", 0.1547, 0.1263, 0.6435], ["O", "4c", 0.1701, 0.9327, 0.1854], ["O", "4c", 0.2286, 0.3714, 0.345]], "relaxed_in": "r²SCAN+U (U = 2.5 eV on Fe)", "starting_structure": "a calculated one from the Materials Project"}, "values": {"gap_slope_with_pressure_meV_per_GPa": null, "gap_slope_with_log_volume_eV": null, "least_direct_gap_slope_with_log_volume_eV": null, "log_moment_slope_with_log_volume": 0.08, "hydrostatic_bulk_modulus_GPa": 88.5}, "ground_state": {"method": "r²SCAN+U", "program": "dft", "energy_above_hull_meV_per_atom": 4, "band_gap_eV": 2.69, "magnetic_order": "ferrimagnetic"}, "notes_on_the_results": {"notes": ["With 2% less and more volume (steps of 0.02 in ln V), and the shape and atoms relaxed, in the same magnetic order, the pressure changes by +1.80 and −1.74 GPa, which is a bulk modulus of 88.5 GPa. Each 1% of volume changes a by 0.26%, b by 0.58% and c by 0.16%, and the angles too.", "The r²SCAN+U gap changes by −85 meV when squeezed and by +54 meV when stretched. Those make no single slope. The squeezed side alone gives a dE/d ln V of 4.26 eV and the stretched side 2.70, and neither counts as a result.", "The least direct gap changes by −97 meV when squeezed and by +82 meV when stretched. Those make no single slope. The squeezed side alone gives a dE/d ln V of 4.85 eV and the stretched side 4.08, and neither counts as a result.", "The integral of the spin density's size, which is 0.41 μB per atom, changes by −0.16% when squeezed and by +0.14% when stretched, so d ln m/d ln V is 0.08."]}, "run_times": {"this_property": ["r²SCAN+U relaxation in a fixed cell, 9 runs (23 atoms, 120 k-points, spin-polarised): from 61 s (3 steps) to 1.8 min (6 steps) on 16 vCPUs (AMD EPYC), summing to 12 min.", "r²SCAN+U single point with band energies, 3 runs (23 atoms, 120 k-points, bands at 38 k-points, spin-polarised): 45 to 48 s each on 16 vCPUs (AMD EPYC), summing to 2.3 min.", "Together these used 3.9 vCPU-hours."]}}